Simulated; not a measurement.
{"reaction": "Ge(tBu)4 → GeH(tBu)3 + Me2C=CH2", "what": "β-Hydride elimination from tBu in tetrakis(tert-butyl)germane, in the gas", "ligands": {"tBu": "tert-butyl"}, "about": "Each species is calculated as one uncharged molecule in vacuum, in its lowest form found, whatever its form in a real solid, liquid or vapour. Molecules are chosen to fill series, and some have never been made.", "series": ["β-Hydride elimination from tBu in M(tBu)4, in the gas", "β-Hydride elimination from X in GeX4, in the gas", "β-Hydride elimination from tBu in Ge(tBu)Z3, in the gas"], "method": {"program": "The DFT code, in Gaussian basis sets, with all electrons and scalar relativity (X2C).", "structures": "Shapes, conformers and spins were searched with the learned potential OrbMol-v2. The lowest few of each spin were then relaxed in PBE0-D3(BJ), which also gave the harmonic vibrations. That used x2c-TZVPPall on C and H, and the energies' basis on other atoms.", "energies": "Single points on those structures, each with a search for lower electronic states, in x2c-TZVPPall (quadruple zeta from K on) with added diffuse functions, and with no counterpoise correction. Open shells are unrestricted, and so is a singlet where that lowers it. Each species has the spin that is lowest in ωB97M-V, which is the main method. ωB97M(2) is a double hybrid.", "thermal_terms": "An ideal gas at 1 bar, of rigid rotors with PBE0-D3(BJ)'s unscaled harmonic vibrations. The entropy of modes under about 100 cm⁻¹ is damped by Grimme's formula. Only one conformer counts, so entropies and free energies of floppy molecules are rough. All the methods share these terms, and the spin–orbit shift.", "charges_and_bond_orders": "Intrinsic charges and spin populations come from the DFT code's own form of intrinsic atomic orbitals, and bond orders are Wiberg–Mayer indices in similar orbitals.", "spin_orbit_coupling": "Only degenerate radicals' first-order lowering is counted, from their PBE0 orbitals, or for a free atom from the DFT code's built-in PBE atom."}, "check_against_measurements": "This kind of step is unchecked, as the check had no such case. On 16 measured enthalpies of reductive elimination (of H2, CH4, SiH4 or a halogen, mostly from groups 13 and 14), ωB97M-V is off by a mean of 11 kJ/mol (3.7%), and passes the marks that were set beforehand.", "check_of_the_search": "Of 139 random reactions that were searched again, with 2.5 times the effort and other random starts, 0 of 263 species and 2 of 32 saddles came out over 4 kJ/mol lower. The largest fall in a barrier was 41 kJ/mol (13%). The reaction enthalpies moved by a mean of 0.1 kJ/mol (0.04%). That leaves out 1 whose repeat hadn't ended.", "products_less_reactants": {"enthalpy_at_298_K_kJ_per_mol": {"ωB97M-V": 59.2, "PBE0-D3(BJ)": 61.6, "r²SCAN-D4": 50.6, "ωB97M(2)": 60.1}, "agreement": "The 4 values agree on its sign. They span 11 kJ/mol, or 19% of ωB97M-V's.", "its_parts_kJ_per_mol": {"ωB97M-V electronic energy": 77.5, "spin–orbit shift": 0.0, "PBE0-D3(BJ) zero-point energy": -21.4, "heating to 298 K": 3.1}, "PBE0-D3(BJ)_entropy_at_298_K_J_per_mol_K": 221, "ωB97M-V_Gibbs_energy_at_1_bar_kJ_per_mol": {"298 K": -7, "500 K": -50, "700 K": -91}, "D3(BJ)_dispersion's_part_of_PBE0's_value_kJ_per_mol": 39.1}, "barrier": {"path": "One step, in the reactant's spin, in which a hydrogen moves from the ligand's β carbon to the centre, through a four-membered ring. No other mechanism was searched, and one may be faster.", "search": "It's the lowest found in 40 tries with the learned potential OrbMol-v2, refined in PBE0-D3(BJ). It was followed downhill to both sides in PBE0-D3(BJ) too.", "check_against_measurements": "This reaction counts as unchecked, as the check had too few cases like it. A check on 9 measured activation energies (of β-hydride elimination from alkyls of B, Al and Ga, and of the decay of SiH4, Si2H6 and GeH4) missed its marks, as only 5 gave a saddle in PBE0. With ωB97M-V added for such saddles, 9 of the same cases give one, and ωB97M-V is off by a mean of 10 kJ/mol (6.3%), and most on Si2H6, whose saddle lies under its products. Its changes between like molecules are 83% off, and too few are clear for a verdict.", "from_the_separate_reactants_to_the_saddle_without_tunnelling": {"enthalpy_at_298_K_kJ_per_mol": {"ωB97M-V": 393.8, "PBE0-D3(BJ)": 374.1, "r²SCAN-D4": 365.2, "ωB97M(2)": 399.4}, "agreement": "The 4 values agree on its sign. They span 34 kJ/mol, or 9% of ωB97M-V's.", "its_parts_kJ_per_mol": {"ωB97M-V electronic energy": 415.0, "spin–orbit shift": 0.0, "PBE0-D3(BJ) zero-point energy": -23.7, "heating to 298 K": 2.6}, "PBE0-D3(BJ)_entropy_at_298_K_J_per_mol_K": 44, "ωB97M-V_Gibbs_energy_at_1_bar_kJ_per_mol": {"298 K": 381, "500 K": 374, "700 K": 369}, "D3(BJ)_dispersion's_part_of_PBE0's_value_kJ_per_mol": 4.3}, "saddle_in_PBE0-D3(BJ)": {"imaginary_wavenumber_cm⁻¹": 1410, "breaking": [{"bond": "C–H", "length_Å": 1.366, "order": 0.45}, {"bond": "Ge–C", "length_Å": 2.774, "order": 0.15}], "forming": [{"bond": "Ge–H", "length_Å": 1.713, "order": 0.33}], "moving_hydrogen's_intrinsic_charge_e": -0.05, "centre's_intrinsic_charge_e": 0.93, "atoms_Å": "Ge 0.000 0.000 0.000; C 1.726 1.622 0.974; C 0.962 1.452 2.159; C 1.629 0.686 3.269; C 0.150 2.629 2.621; H 1.721 2.602 0.490; H 2.719 1.168 0.944; H 1.350 1.035 -0.201; H 0.929 0.169 3.938; H 2.313 -0.078 2.887; H 2.223 1.348 3.924; H -0.779 2.350 3.133; H 0.709 3.258 3.336; H -0.137 3.279 1.789; C 0.405 -2.461 -1.711; C 1.138 -1.222 -1.212; C 2.378 -1.642 -0.428; C 1.613 -0.416 -2.415; H -0.497 -2.214 -2.275; H 0.129 -3.139 -0.904; H 1.065 -3.021 -2.386; H 3.025 -2.249 -1.074; H 2.965 -0.779 -0.110; H 2.147 -2.236 0.455; H 0.802 -0.145 -3.092; H 2.330 -1.013 -2.990; H 2.122 0.502 -2.111; C -0.450 2.440 -1.548; C -1.237 1.273 -0.966; C -1.892 0.495 -2.109; C -2.334 1.826 -0.066; H -1.123 3.062 -2.149; H -0.034 3.075 -0.766; H 0.367 2.114 -2.192; H -2.581 1.163 -2.640; H -1.169 0.132 -2.840; H -2.474 -0.357 -1.758; H -1.936 2.337 0.810; H -3.019 1.049 0.275; H -2.929 2.549 -0.636; C -0.073 -2.220 1.946; C -0.996 -1.164 1.355; C -1.618 -0.370 2.490; C -2.119 -1.847 0.573; H 0.778 -1.773 2.459; H -0.632 -2.806 2.685; H 0.299 -2.919 1.198; H -2.335 0.370 2.141; H -2.155 -1.066 3.146; H -0.863 0.145 3.073; H -2.884 -1.138 0.255; H -1.775 -2.396 -0.302; H -2.611 -2.570 1.235"}}, "rates": {"method": "Transition-state theory for this one path, with no tunnelling or recrossing. It's capped where the step or its reverse would outrun the collisions of hard spheres 5 Å across. It's the forward rate alone, in the high-pressure limit, so a small molecule at a reactor's pressure can be far slower, and a surface far faster. The rates aren't checked against measurements, and an error of 10 kJ/mol changes one 8-fold at 300 °C. The methods share their entropies, whose error can be tenfold too, and isn't in the spread.", "200 °C": {"log10_of_the_rate_per_s": {"ωB97M-V": -28.4, "PBE0-D3(BJ)": -26.2, "r²SCAN-D4": -25.2, "ωB97M(2)": -29.0}, "spread_across_methods_in_powers_of_ten": 3.8, "in_ωB97M-V": {"set_by": "the saddle", "ΔH_kJ_per_mol": 394, "log10_of_the_prefactor_of_exp(−ΔH/RT)_per_s": 15.1}}, "300 °C": {"log10_of_the_rate_per_s": {"ωB97M-V": -20.8, "PBE0-D3(BJ)": -19.0, "r²SCAN-D4": -18.2, "ωB97M(2)": -21.3}, "spread_across_methods_in_powers_of_ten": 3.1, "in_ωB97M-V": {"set_by": "the saddle", "ΔH_kJ_per_mol": 394, "log10_of_the_prefactor_of_exp(−ΔH/RT)_per_s": 15.1}}, "400 °C": {"log10_of_the_rate_per_s": {"ωB97M-V": -15.5, "PBE0-D3(BJ)": -14.0, "r²SCAN-D4": -13.3, "ωB97M(2)": -16.0}, "spread_across_methods_in_powers_of_ten": 2.7, "in_ωB97M-V": {"set_by": "the saddle", "ΔH_kJ_per_mol": 394, "log10_of_the_prefactor_of_exp(−ΔH/RT)_per_s": 15.0}}}, "species": [{"species": "Ge(tBu)4", "name": "tetrakis(tert-butyl)germane", "formula": "C16H36Ge", "spin": "singlet", "starts_relaxed": {"by the learned potential": 32, "by DFT, until clearly higher": 1}, "in_PBE0-D3(BJ)": {"bonds_to_the_centre": [{"ligand": "tBu", "count": 4, "distances_Å": {"Ge–C": 2.036}, "bond_order": 0.84, "relaxed_force_constant_N_per_m": 184, "ligand's_intrinsic_charge_e": -0.19}], "angles_degrees": {"C–Ge–C": [109, 110]}, "centre's_charge_e": {"intrinsic": 0.79, "Bader": 1.42}, "dipole_moment_D": 0.0, "highest_filled_level_eV": -6.95, "orbital_gap_eV": 6.74, "zero_point_energy_kJ_per_mol": 1285.3, "entropy_at_298_K_J_per_mol_K": 621, "strongest_harmonic_infrared_bands_[cm⁻¹,km/mol]": [[838, 54], [1417, 62], [3019, 707], [3106, 292], [3149, 165]], "atoms_Å": "Ge 0.000 0.000 0.000; C 2.236 1.897 0.385; C 1.119 1.224 1.181; C 1.773 0.450 2.325; C 0.268 2.330 1.803; H 2.773 2.593 1.041; H 2.970 1.183 0.011; H 1.865 2.472 -0.463; H 1.042 0.042 3.023; H 2.400 -0.370 1.977; H 2.415 1.132 2.896; H -0.565 1.944 2.390; H 0.894 2.926 2.478; H -0.135 3.015 1.057; C 0.491 -2.290 -1.808; C 1.227 -1.098 -1.197; C 2.421 -1.646 -0.416; C 1.777 -0.258 -2.349; H -0.387 -1.996 -2.382; H 0.175 -3.013 -1.057; H 1.168 -2.815 -2.492; H 3.021 -2.280 -1.081; H 3.078 -0.856 -0.052; H 2.126 -2.257 0.436; H 0.997 0.068 -3.036; H 2.481 -0.867 -2.930; H 2.317 0.626 -2.009; C -0.519 2.327 -1.748; C -1.246 1.123 -1.153; C -1.814 0.309 -2.315; C -2.428 1.653 -0.343; H -1.206 2.868 -2.410; H -0.191 3.033 -0.985; H 0.351 2.046 -2.341; H -2.526 0.931 -2.872; H -1.044 -0.002 -3.021; H -2.349 -0.582 -1.987; H -2.119 2.245 0.518; H -3.081 0.856 0.013; H -3.037 2.303 -0.984; C -0.240 -2.368 1.752; C -1.101 -1.249 1.169; C -1.737 -0.500 2.339; C -2.230 -1.905 0.375; H 0.602 -1.995 2.334; H -0.856 -2.979 2.425; H 0.151 -3.036 0.985; H -2.369 0.328 2.019; H -2.370 -1.194 2.905; H -0.995 -0.107 3.034; H -2.970 -1.183 0.028; H -1.872 -2.461 -0.491; H -2.757 -2.615 1.024"}}, {"species": "GeH(tBu)3", "name": "tris(tert-butyl)germane", "formula": "C12H28Ge", "spin": "singlet", "starts_relaxed": {"by the learned potential": 32, "by DFT, until clearly higher": 1}, "in_PBE0-D3(BJ)": {"bonds_to_the_centre": [{"ligand": "H", "count": 1, "distances_Å": {"Ge–H": 1.548}, "bond_order": 0.93, "relaxed_force_constant_N_per_m": 243, "ligand's_intrinsic_charge_e": -0.12}, {"ligand": "tBu", "count": 3, "distances_Å": {"Ge–C": 2.007}, "bond_order": 0.86, "relaxed_force_constant_N_per_m": 206, "ligand's_intrinsic_charge_e": -0.19}], "angles_degrees": {"C–Ge–C": [113], "C–Ge–H": [105]}, "centre's_charge_e": {"intrinsic": 0.69, "Bader": 1.43}, "dipole_moment_D": 0.53, "highest_filled_level_eV": -7.04, "orbital_gap_eV": 6.8, "zero_point_energy_kJ_per_mol": 980.6, "entropy_at_298_K_J_per_mol_K": 552, "strongest_harmonic_infrared_bands_[cm⁻¹,km/mol]": [[718, 172], [2047, 148], [3019, 469], [3093, 238], [3128, 113]], "atoms_Å": "Ge 0.000 0.000 0.000; H -0.259 -0.088 -1.524; C -1.138 2.657 0.367; C -1.437 1.203 0.717; C -1.573 1.078 2.231; C -2.761 0.837 0.049; H -1.977 3.287 0.688; H -0.244 3.033 0.864; H -1.016 2.802 -0.709; H -2.356 1.757 2.590; H -1.854 0.070 2.539; H -0.649 1.341 2.750; H -3.090 -0.173 0.288; H -2.696 0.919 -1.039; H -3.544 1.526 0.387; C 0.478 -2.034 2.058; C -0.139 -1.886 0.671; C 0.575 -2.810 -0.313; C -1.599 -2.325 0.730; H 0.374 -3.070 2.402; H 1.542 -1.796 2.064; H -0.011 -1.395 2.796; H 1.643 -2.608 -0.383; H 0.458 -3.851 0.011; H 0.152 -2.728 -1.317; H -2.175 -1.767 1.468; H -2.096 -2.225 -0.238; H -1.647 -3.383 1.014; C 1.998 1.910 -0.825; C 1.843 0.773 0.181; C 2.897 -0.278 -0.154; C 2.098 1.295 1.591; H 3.021 2.303 -0.779; H 1.321 2.741 -0.632; H 1.823 1.566 -1.847; H 2.912 -1.100 0.563; H 3.890 0.187 -0.135; H 2.753 -0.698 -1.152; H 3.116 1.698 1.659; H 2.008 0.510 2.344; H 1.414 2.100 1.865"}}, {"species": "Me2C=CH2", "name": "isobutene", "formula": "C4H8", "smiles": "C=C(C)C", "spin": "singlet"}], "run_times": ["search over shapes, conformers and spins, with the learned potential OrbMol-v2, 3 runs (12 to 53 atoms): 18 to 545 s each on 4 vCPUs (AMD EPYC, Intel Xeon).", "PBE0-D3(BJ) relaxations and vibrations, in the DFT code (53 atoms): 476 s on 32 vCPUs (AMD EPYC).", "single points in four functionals, with PBE0's charges and bond orders, in the DFT code, 2 runs (53 atoms): 343 to 851 s each on 32 vCPUs (AMD EPYC, Intel Xeon).", "PBE0-D3(BJ) relaxations and vibrations, in the DFT code (41 atoms): 399 s on 16 vCPUs (AMD EPYC).", "single points in four functionals, with PBE0's charges and bond orders, in the DFT code (41 atoms): 310 s on 16 vCPUs (AMD EPYC).", "PBE0-D3(BJ) relaxations and vibrations, in the DFT code (12 atoms): 16 s on 4 vCPUs (AMD EPYC).", "single points in four functionals, with PBE0's charges and bond orders, in the DFT code (12 atoms): 53 s on 4 vCPUs (AMD EPYC).", "search for the saddle point, with the learned potential OrbMol-v2 (53 atoms): 5,824 s on 4 vCPUs (AMD EPYC).", "PBE0-D3(BJ) saddle search and vibrations, in the DFT code (53 atoms): 924 s on 32 vCPUs (AMD EPYC)."]}